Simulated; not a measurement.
{"formula": "Sr2MnO4", "space_group": "I4/mmm", "property": "lattice thermal conductivity", "of": {"temperature_K": 600}, "method": {"name": "the phonons' Boltzmann equation with three-phonon, four-phonon and isotope scattering but none by spins, and wave-like tunnelling between branches, on forces from r²SCAN+U", "program": "The DFT code, phono3py 4.13 and FourPhonon 1.3, with our own scripts for the force constants", "known_error": "In our test of r²SCAN near 300 K on 7 crystals with such strongly damped phonons, it was typically a factor of 1.4 from the measured value, and mostly too low. None of those was a metal or a magnet, or held hydrogen."}, "notes": ["The conductivity is a mean over directions, for the perfect lattice as it is at 0 K, whether or not that survives to this temperature.", "The force constants were fitted to the forces in 50 randomly displaced supercells, with Born charges found by perturbation theory with PBEsol+U, on the crystal as relaxed in that, with a U of 3.9 eV on Mn.", "The strongest bonds set the cubic forces' share, which says little of a loosely held atom.", "The carriers' medians are weighted by the heat that each mode carries, and that of the free path needn't be the product of the other two. These medians follow whichever modes still carry the heat, so more scattering can raise them.", "Branches are counted from the lowest at each wavevector.", "The phonons' mesh has 1,690 wavevectors, and a listed mode's share of the heat is that of all its equivalent wavevectors together. The modes nearest Γ also stand for the longer waves that the mesh misses, so their shares, and those of the lowest frequencies, depend on the mesh.", "Tunnelling between branches is in the conductivity, and is left out of the shares of the heat and of the medians.", "The grains' walls are taken to scatter every phonon. The values by axis within one grain have the bulk crystal's tunnelling.", "An element's sites are numbered in the order in which the structure lists them.", "The heat capacity and the diffusivity too are the vibrations' alone.", "Wavevectors q are in the reciprocal axes of the conventional cell.", "The remaining notes are on the crystal's structure and ground state.", "In our tests on oxides, the gap in r²SCAN with a U missed measured ones by 0.5 eV on average, and was about as often too wide as too narrow.", "r²SCAN+U can choose the wrong magnetic order, or give one to a crystal that really has none."], "caution": "Some of these results are doubtful; see the notes after them.", "values": {"conductivity_W_per_m_K": 5.1, "conductivity_by_axis_W_per_m_K": {"a": 5.7, "b": 5.7, "c": 3.8}, "isotopically_pure_conductivity_W_per_m_K": 5.1, "conductivity_in_100_nm_grains_W_per_m_K": 3.9, "conductivity_by_axis_within_one_100_nm_grain_W_per_m_K": {"a": 4.5, "b": 4.5, "c": 2.6}, "frequency_below_which_heat_is_carried_in_100_nm_grains_cm-1": {"50%": 106, "90%": 405}, "percent_of_heat_by_the_lowest_three_branches_in_100_nm_grains": 60, "lattice_thermal_diffusivity_mm2_per_s": 1.7, "isochoric_heat_capacity_MJ_per_m3_K": 3.05, "heat_carriers": {"median_free_path_nm": 19, "median_speed_km_per_s": 3.6, "median_lifetime_ps": 4.4, "percent_of_heat_capacity_that_carries_half_the_heat": 1.0}, "frequency_below_which_heat_is_carried_cm-1": {"50%": 88, "90%": 377}, "percent_of_heat_by_frequency_cm-1": {"0 to 50": 24, "50 to 100": 33, "100 to 150": 17, "150 to 200": 5, "200 to 250": 5, "250 to 300": 3, "300 to 350": 1, "350 to 400": 4, "400 to 450": 3, "450 to 500": 1, "over 500": 4}, "percent_of_heat_by_branch": {"1": 22, "2": 22, "3": 25, "4": 3, "5": 5, "6": 1, "7 to 21": 22}, "modes_that_carry_the_most_heat": [{"branch": 3, "at": "q = (1/13, 0, 1/5)", "equivalent_wavevectors": 8, "frequency_cm-1": 57, "speed_km_per_s": 6.5, "lifetime_ps": 17, "percent_of_heat": 5.4}, {"branch": 3, "at": "q = (1/13, 0, 0)", "equivalent_wavevectors": 4, "frequency_cm-1": 47, "speed_km_per_s": 6.8, "lifetime_ps": 18, "percent_of_heat": 3.9}, {"branch": 1, "at": "q = (1/13, 0, 0)", "equivalent_wavevectors": 4, "frequency_cm-1": 25, "speed_km_per_s": 3.7, "lifetime_ps": 41, "percent_of_heat": 2.6}, {"branch": 2, "at": "q = (1/13, 0, 1/5)", "equivalent_wavevectors": 8, "frequency_cm-1": 35, "speed_km_per_s": 4.0, "lifetime_ps": 19, "percent_of_heat": 2.2}, {"branch": 2, "at": "q = (1/13, 0, 0)", "equivalent_wavevectors": 4, "frequency_cm-1": 29, "speed_km_per_s": 4.2, "lifetime_ps": 26, "percent_of_heat": 2.1}, {"branch": 3, "at": "q = (1/13, 1/13, 1/5)", "equivalent_wavevectors": 8, "frequency_cm-1": 73, "speed_km_per_s": 6.3, "lifetime_ps": 7.2, "percent_of_heat": 1.9}, {"branch": 1, "at": "q = (0, 0, 1/5)", "equivalent_wavevectors": 2, "frequency_cm-1": 19, "speed_km_per_s": 3.5, "lifetime_ps": 88, "percent_of_heat": 1.8}, {"branch": 2, "at": "q = (0, 0, 1/5)", "equivalent_wavevectors": 2, "frequency_cm-1": 19, "speed_km_per_s": 3.5, "lifetime_ps": 88, "percent_of_heat": 1.8}], "heat_capacity_weighted_anharmonic_linewidth_percent_of_frequency": 4.2, "cubic_forces_at_classical_thermal_displacements_percent_of_harmonic": 20, "four_phonon_percent_of_heat_carrying_phonons_scattering": 11, "tunnelling_percent_of_conductivity": 8}, "structure": {"cell": {"a": 3.789, "c": 12.494}, "sites": [["Sr", "4e", 0, 0, 0.3557], ["Mn", "2a", 0, 0, 0], ["O", "4c", 0, 0.5, 0], ["O", "4e", 0, 0, 0.1554]], "relaxed_in": "r²SCAN+U (U = 1.7 eV on Mn)", "starting_structure": "a measured one from the Crystallography Open Database"}, "ground_state": {"method": "r²SCAN+U", "program": "dft", "energy_above_hull_meV_per_atom": 0, "magnetic_order": "antiferromagnetic"}, "notes_on_the_results": {"notes": ["The forces are those of the antiferromagnetic state that was calculated, at 0 K. Its spins then have less symmetry than the crystal, so the fit averages the force constants over their domains, and misses the harmonic forces by 1.3%. Heat that the spins carry is left out, and so is their scattering of phonons. That scattering would lower the lattice's part, above all where the spins are disordered. In our test at 300 K, MnF₂, MnO and MnTe, and NiO and Fe₂O₃ with a U, came out at 0.7 to 1.4 times their measured conductivities, but Cr₂O₃ at 3.4 times.", "The conductivity would be 12% higher without four-phonon scattering, and 1% lower in the relaxation-time approximation.", "Our own correction for the longest sound waves, which phono3py's mesh samples poorly, gives 10% of the conductivity.", "Tunnelling isn't calculated again for the mean values without four-phonon scattering, with one isotope of each element and in grains, but is held at 0.39 W/(m K).", "By the fitted force constants, the lowest optical mode at Γ is 132 cm⁻¹, moving the atoms mostly perpendicular to c, with 100% of its kinetic energy on Sr; and the lowest mode of the waves that double the cell, at the zone-boundary point q = (0, 0, 1), is 72 cm⁻¹, moving the atoms mostly perpendicular to c, with 58% of its kinetic energy on Sr, 21% on Mn and 21% on O (13% on O1).", "At 600 K its phonons are strongly damped. Heat then also shifts their frequencies, which is left out, and can change the value by a third or more.", "A separate calculation of its harmonic spectrum, by frozen waves, found no imaginary mode at its own wavevectors."]}, "run_times": {"this_property": ["Drawing of randomly displaced supercells: 2 s on 4 vCPUs (AMD EPYC).", "r²SCAN+U single point, 54 runs (spin-polarised): from 18 s (42 atoms, 12 k-points) to 53 s (70 atoms, 16 k-points) on 16 vCPUs (AMD EPYC), summing to 26 min.", "PBEsol+U single point, 3 runs (14 atoms, spin-polarised): from 9 s (75 k-points) to 25 s (256 k-points) on 4 vCPUs (AMD EPYC), summing to 54 s.", "PBEsol+U relaxation (14 atoms, 120 k-points, spin-polarised, 6 steps): 8 s on 16 vCPUs (AMD EPYC).", "PBEsol+U single point with band energies (14 atoms, 200 k-points, bands at 133 k-points, spin-polarised): 18 s on 16 vCPUs (AMD EPYC).", "PBEsol+U single point with band energies (14 atoms, 200 k-points, bands at 22 k-points, spin-polarised): 30 s on 4 vCPUs (AMD EPYC).", "PBEsol+U DFPT permittivity and Born charges with their ground state (14 atoms, 128 k-points, 256-point k-mesh for the field's response in a reduced basis, 1,152-point k-mesh for the sum of the electric susceptibility, spin-polarised): 3.4 min on 16 vCPUs (AMD EPYC).", "phono3py and FourPhonon, phonon Boltzmann transport with three-phonon scattering and randomly sampled four-phonon processes, after a fit of force constants to given forces (7 atoms, 1,690 three-phonon q-points): 3.4 min on 16 vCPUs (AMD EPYC).", "Together these used 9.0 vCPU-hours."]}}